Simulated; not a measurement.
{"formula": "Ba2Sr6Mg", "space_group": "Immm", "property": "electric field gradients and quadrupole couplings", "method": {"name": "r²SCAN", "program": "dft", "known_error": "In our tests on 74 crystals, none a known magnet or with a U, 83 quadrupole couplings lay typically 10% from the measured ones, but small ones can be far off, and in four salts with nearly degenerate d orbitals Fe's Mössbauer splittings were mostly 1.6 to 3 times too large."}, "notes": ["The gradients are for atoms at rest. Vzz is the tensor's principal value of largest size. A coupling is the size of eQVzz/h, for the isotope's tabulated quadrupole moment Q (Stone, IAEA, INDC(NDS)-0833, 2021). A site's number counts its element's sites in the structure's order."], "caution": "Some of these results are doubtful; see the notes after them.", "structure": {"cell": {"a": 4.35, "b": 12.56, "c": 18.48}, "sites": [["Ba", "4i", 0, 0, 0.3685], ["Sr", "4g", 0, 0.2446, 0], ["Sr", "8l", 0, 0.3459, 0.3205], ["Mg", "2b", 0, 0.5, 0.5]], "relaxed_in": "r²SCAN", "starting_structure": "a calculated one from the Alexandria database"}, "values": {"sites": {"Ba": {"Vzz_1e21_V_per_m2": 2.6, "asymmetry": 0.23, "isotope": "137Ba", "quadrupole_coupling_size_MHz": 14.8, "highest_NQR_line_MHz": 7.48}, "Sr1": {"Vzz_1e21_V_per_m2": -3.04, "asymmetry": 0.44, "isotope": "87Sr", "quadrupole_coupling_size_MHz": 22.4, "highest_NQR_line_MHz": 3.68}, "Sr2": {"Vzz_1e21_V_per_m2": -1.59, "asymmetry": 0.92, "isotope": "87Sr", "quadrupole_coupling_size_MHz": 11.7, "highest_NQR_line_MHz": 1.81}, "Mg": {"Vzz_1e21_V_per_m2": -0.95, "asymmetry": 0.79, "Vzz_axis": "along b", "isotope": "25Mg", "quadrupole_coupling_size_MHz": 4.59, "highest_NQR_line_MHz": 1.26}}}, "ground_state": {"method": "r²SCAN", "program": "dft", "energy_above_hull_meV_per_atom": 84, "magnetic_order": "antiferromagnetic"}, "notes_on_the_results": {"notes": ["The run for the nuclei lost most of the crystal's weak moments, so its values aren't those of the magnetic state.", "At Ba, Sr1 and Sr2, a coarser mesh of k-points may change the gradient by up to a quarter, or by 0.04 × 10²¹ V/m² where it is small.", "Where the asymmetry is near 1, Vzz's sign and axis say little.", "The remaining notes are on the crystal's structure and ground state.", "DFT often gives a metal weak moments that the real one lacks, so this one's may not be real."]}, "run_times": {"this_property": ["r²SCAN single point with electric field gradients, 2 runs (18 atoms, spin-polarised): 4.2 min (96 k-points) and 8.3 min (216 k-points) on 16 vCPUs (AMD EPYC)."]}}